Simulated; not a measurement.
{"formula": "FeTeS", "space_group": "Pmn2_1", "property": "spin–orbit splittings at the band edges", "method": {"name": "r²SCAN with spin–orbit coupling", "program": "dft", "known_error": "In our tests on 11 semiconductors with no atom heavier than tellurium, r²SCAN's split-off energies were typically 5% under the measured ones (in Carrier and Wei, arXiv:cond-mat/0403409), while its gaps are usually too narrow, and its spin splittings have had only one test against measurement (Sakano et al., arXiv:1205.3005)."}, "notes": ["The bands, and so the gap, were made self-consistent with spin–orbit coupling, with no atom moved.", "Coordinates of k are in the reciprocal axes of the conventional cell."], "caution": "The crystal's structure or ground state is in some doubt; see the notes after the results.", "structure": {"cell": {"a": 3.662, "b": 5.845, "c": 4.852}, "sites": [["Fe", "2a", 0, 0.228, 0], ["Te", "2a", 0, 0.6281, 0.2032], ["S", "2a", 0, 0.8881, 0.7777]], "relaxed_in": "r²SCAN", "starting_structure": "a calculated one from the Open Quantum Materials Database"}, "values": {"r²SCAN_gap_without_the_coupling_eV": 0.7, "r²SCAN_gap_with_the_coupling_eV": 0.7, "valence_top_at": "near k = (0, 0, 0.35)", "conduction_bottom_at": "near k = (0.01, 0.5, 0)", "valence_spin_splitting_meV": 0, "conduction_spin_splitting_meV": 5, "conduction_spin_splitting_coefficient_α_eV_Å": 0.2}, "ground_state": {"method": "r²SCAN", "program": "dft", "energy_above_hull_meV_per_atom": 167, "magnetic_order": "none"}, "notes_on_the_results": {"notes": ["Without the coupling, neither edge is a threefold level that lies clear of the other bands, so no split-off energy is given.", "Spins at the valence edge: the band's two branches lie within 1 meV of each other. The edge lies 0.189 Å⁻¹ from the zone-boundary point k = (0, 0, 0.5), where time reversal makes them meet, and 216 meV higher than the band there. That is more than the splitting, so the edge has been moved by something else, and no linear coefficient describes it.", "Spins at the conduction edge: the band's two branches lie 4.8 meV apart. The edge lies 0.012 Å⁻¹ from the zone-boundary point k = (0, 0.5, 0), where time reversal makes them meet, and 1.4 meV lower than the band there. Near that point they part by 2αk, with a linear coefficient α of 0.20 eV Å along [1 0 0] and next to nothing across it. The spins keep mostly to one axis, along [0 1 0]. Their component along it makes up 95% of their squared length, with each direction of k weighted by its splitting squared. Rashba's pattern makes up 71% of the spins' squared length, with the same weights.", "The remaining notes are on the crystal's structure and ground state.", "Without spin–orbit coupling, a narrow gap in r²SCAN of a compound of Sb, Te, Hg or Tl can be too wide as well as too narrow."]}, "run_times": {"this_property": ["r²SCAN+SOC single point with band energies (6 atoms, 144 k-points, with a search for the band edges over many further k-points): 17 s on 16 vCPUs (AMD EPYC)."]}}